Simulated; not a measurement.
{"film": "amorphous InGaZnO₄ of low density (5.24 g/cm³)", "defect": "one H in an oxygen vacancy", "series": "Single H atoms in oxygen vacancies in amorphous InGaZnO₄ of low density (5.24 g/cm³), from site to site", "method": "Plane-wave PAW DFT in our DFT code, at the one k-point (¼, ¼, ¼) and at the film's own fixed lattice. r²SCAN found the structures, with the middle of a smooth cutoff at 330 eV in the searches and then at 540 eV. HSE06, DD-PBE0 and HISS are single points at those structures, at 510 eV. DD-PBE0 has 1/ε∞ = 0.307 of exact exchange, by the film's calculated ε∞, and HISS is a double range-separated hybrid. An even number of electrons was relaxed without spin, and then tested for a lower magnetic state in r²SCAN, but in the hybrids only at saddles with a narrow gap. \"HSE06, relaxed\" is no single point, but has each structure converged again in HSE06. At each charge DFT relaxed starting structures about the site, and for a full shell that stayed there a learned potential proposed more. The lowest form at the site was taken, which needn't be the lowest in the cell. Where hops were searched, it then settled, step by step, into any lower minimum that it reaches with its electrons kept, either over less than 0.2 eV or, if that minimum is no hop away, by a way no higher than its lowest hop. Values are for the settled form unless they say otherwise. Only forms with the H on metal were searched, and a hydroxyl beside trapped electrons may lie lower. Further electrons count as the defect's if a metal within 4.2 Å of the H has a good share of them, so their trap may be a new bond beside it. Some starts at −1 moved metals or an O by 1 to 3 Å to make room for one, and how fast such a form arises is unknown. The learned potential followed up only the first round of those starts, and only where that gave a new or lower form. A formation energy has the Fermi level at the conduction edge, counts O from ½O₂ and H from ½H₂ at rest, and has Kumagai and Oba's correction for a charge's images. A level (q/q′) is the Fermi level at which those charges tie. Levels are counted from the same method's conduction edge in the perfect cell, with its atoms at rest, so a negative one is in the gap and a positive one in the band. That edge is at Γ, from a 2×2×2 mesh. Electrons that spread over more than a quarter of the atoms are the band's, and give no value. Atoms' shares and charges, lengths and harmonic wavenumbers are r²SCAN's. A free energy adds the ideal gas and three modes for each atom that comes or goes, and no other change in the film's vibrations or edges. To see whether the glass itself had relaxed, each full shell's form was undone, with any missing O put back in the best of up to 25 holes. A form one hop away wasn't, and may include such a gain. It's the end of one of the lowest few hops, and others may end lower. In, Ga and Zn count as bonded to O within 2.65, 2.35 and 2.5 Å, and to H within 2.45, 2.2 and 2.25. A bond to O is broken or made if it passes that by 0.15 Å on both sides. Coordinates are in Å from the O, the vacant site, the H or the middle of two H.", "film's_making": "The film is modelled by 8 cubic, periodic and stoichiometric cells of 168 atoms, with no surface and no hydrogen of their own. A learned potential cooled each from a melt, at 10 K/ps from 1,900 to 700 K, in a swollen box that it then released, which left it less dense, with wider voids. r²SCAN relaxed the cells to zero pressure, though a cube keeps a shear stress of about 1 GPa, and aged them: it put a vacancy (neutral, and +2) or a proton at each O, or a hydride beside each metal atom, relaxed, undid that and relaxed again, and kept any form that was over 0.04 eV lower with no O–O or metal–metal bond. A wider search can still find lower ones. A sputtered or ALD film isn't made so, and its structure may differ.", "known_errors": "At 34 sites r²SCAN's search was repeated with twice the effort and another seed. Of their 60 forms, 49 kept their energy within 0.05 eV. Seven came out lower, by up to 0.4 eV (about 30% of r²SCAN's gap), and four higher, by up to 0.75. Forms in five compositions were relaxed again in cells eight times as large, in r²SCAN at the lower cutoff and with no new search. Some bare vacancies then gave their electrons to the band, and fell by 0.4 to 1.5 eV (30% of r²SCAN's gap or more), so the small cell can hold forms that a film wouldn't. They were all three neutral ones whose filled level lay within 0.3 eV of the conduction edge, three of 13 from there to 0.7, and seven of nine at +1 within 0.6, but none of 13 deeper forms. With electrons kept at the defect, 39 levels moved by 0.05 eV (root mean square; 4% of that gap), and 81 formation energies by 0.06, but 20 others, in which more than five atoms move over 0.5 Å, by 0.18 (15%). At the same structures, 16 r²SCAN levels differed in VASP by 0.04 eV, and 40 formation energies by 0.07 (root mean squares; 3 and 5% of the gap). From each method's conduction edge, 29 levels lay on average 0.57 eV higher in r²SCAN than in the RPA with G₀W₀'s edge, and 0.40 higher in HSE06 (19 and 14% of G₀W₀'s gap). DD-PBE0's and HISS's differed from the RPA's by 2 and 5% of it (root mean squares), though their gaps are 17% wider. Those tests were made before starts that rearrange the film were added at −1. With about twice the starts, that form's energy then stayed within 0.05 eV at 11 of 16 sites, fell at two, by up to 0.7 eV (about half of r²SCAN's gap), and rose at three, by up to 0.5. In cells eight times as large, 20 forms with two electrons trapped beside one H were relaxed again too. Five of the nine whose filled level lay over r²SCAN's conduction edge or within 0.3 eV of it gave them to the band, but none of 11 deeper ones. With their electrons kept, their levels moved by 0.05 eV (root mean square; 3% of r²SCAN's gap). ", "lab_check": "We found no measured thermodynamic level or formation energy of this defect in an amorphous film, so those and their trends with composition are unchecked. In crystalline ZnO, r²SCAN makes H on an O site a shallow donor, as is observed. Five of hydrogen's harmonic wavenumbers in crystalline ZnO and In₂O₃ were 5.3% from measured ones in r²SCAN (root mean square, with the stretches' anharmonicity taken out), which just misses our bar of 5%. This defect's two were 8% low and 5% high. HSE06's gap of amorphous InGaZnO₄ is 21% under measured ones, and DD-PBE0's and HISS's are 8 to 9% over.", "cell": {"atoms": "In24 Ga24 Zn24 O96", "side_Å": 13.19, "film's_density_g/cm³": 5.24}, "site": "cell 5, site 109 (Ga2Zn), an O that was chosen at random, apart from its cell's others", "that_O_in_the_perfect_film": {"its_metals_(and_how_many_O_each_has)": "Ga at 1.81 Å (4 O), Ga at 1.85 Å (4 O), Zn at 2.01 Å (4 O)", "Bader_charge_e": -1.3, "electron's_potential_energy_over_the_mean_at_O_eV": -0.09, "atoms_within_3.5_Å_xyz": "O 0.00 0.00 0.00; Ga 0.50 1.65 -0.57; Ga 1.54 -1.02 0.17; Zn -1.25 -1.21 -1.01; O 1.94 -1.02 -1.66; O 0.98 -2.57 0.93; Zn 0.62 -0.09 -2.96; O 0.55 1.78 -2.39; O -0.37 3.05 0.25; O -2.99 -0.87 -0.20; O 2.76 -0.30 1.41; O 2.20 2.27 -0.13; Zn -0.70 2.33 2.03; O -2.36 1.40 1.67; O -1.25 -0.54 -3.03; O -0.59 -2.90 -1.55; Ga -3.23 0.95 0.15; O -2.57 1.89 -1.30"}, "cell's_gap_eV": {"r²SCAN": 1.35, "HSE06": 2.49, "DD-PBE0": 3.74, "HISS": 3.38, "HSE06, relaxed": 2.54}, "calculated_static_permittivity_in_the_correction": 10.0, "charges": [{"charge": "+1", "starting_structures": "28", "hydrogen_is": "H on metal", "hydrogen": [{"nearest_O_Å": 2.671, "its_metals": "Ga at 1.64 Å (3 O), Ga at 1.80 Å (3 O)", "Bader_charge_e": -0.45}], "from_the_chosen_site_Å": 0.36, "film's_change": {"furthest_move": "O by 0.66 Å", "move_over_0.5_Å": "1 O and 1 Zn", "bonds_made": "1 In–O and 1 Zn–O"}, "atoms_within_3.5_Å_xyz": "H 0.00 0.00 0.00; Ga 0.34 1.47 -0.64; Ga 1.36 -1.18 0.03; O 1.64 -1.13 -1.78; O 0.63 -2.62 0.84; O 2.52 -0.43 1.26; O -0.61 2.84 0.11; O 0.28 1.59 -2.45; O 1.99 2.15 -0.24; Zn -1.86 -1.82 -1.41; Zn -0.98 2.22 1.91; Zn 0.27 -0.26 -3.11; O -2.53 1.12 1.52; O 0.77 1.95 2.71; O -3.26 -1.06 -0.38", "H's_wavenumbers_cm⁻¹": [1627, 1071, 656], "formation_energy_eV": {"r²SCAN": 3.54, "HSE06": 3.62, "DD-PBE0": 4.17, "HISS": 4.19, "HSE06, relaxed": 3.65}, "of_which_the_images'_correction_in_r²SCAN_eV": 0.12, "a_lower_form_one_hop_away": {"hop": "from H on metal to a hydroxyl", "barrier_in_r²SCAN_eV": 1.43, "formation_energy_eV": {"r²SCAN": 2.91, "HSE06": 2.92, "DD-PBE0": 3.51, "HISS": 3.56, "HSE06, relaxed": 2.95}}, "to_add_for_a_free_energy_eV": {"note": "Those two gases can't be in equilibrium together. In H₂, water sets a far lower potential for O, which wasn't calculated."}}, {"charge": "0", "starting_structures": "10, of which 7 gave electrons to the conduction band", "hydrogen_is": "H on metal", "hydrogen": [{"nearest_O_Å": 2.478, "its_metals": "Ga at 1.72 Å (4 O), Zn at 1.74 Å (3 O)", "Bader_charge_e": -0.46}], "trapped_electrons": {"of_the_highest_filled_level": "Ga with 3 O has 20% (and gains 0.38 e), In with 4 O has 18% (and gains 0.34 e)", "closest_of_those_metals": "Ga–In at 2.94 Å, against 3.34 in the perfect film"}, "from_the_chosen_site_Å": 0.49, "film's_change": {"furthest_move": "O by 1.41 Å", "move_over_0.5_Å": "2 O", "bonds_broken": "1 In–O", "bonds_made": "1 Ga–O and 1 Zn–O"}, "trapped_electrons'_Kohn–Sham_level_eV": {"r²SCAN": -0.27, "HSE06": -0.87, "DD-PBE0": -1.98, "HISS": -1.47, "HSE06, relaxed": -0.84}, "formation_energy_eV": {"r²SCAN": 5.09, "HSE06": 5.1, "DD-PBE0": 5.21, "HISS": 5.58, "HSE06, relaxed": 5.09}}, {"charge": "−1", "starting_structures": "68, of which 36 gave electrons to the conduction band, 2 trapped their charge elsewhere in the film and 4 went to another place or bonding", "hydrogen_is": "H on metal", "hydrogen": [{"nearest_O_Å": 2.673, "its_metals": "Ga at 1.64 Å (3 O), Ga at 1.84 Å (3 O)", "Bader_charge_e": -0.46}], "trapped_electrons": {"of_the_highest_filled_level": "In with 3 O has 25% (and gains 0.74 e), In with 4 O has 14% (and gains 0.36 e)", "closest_of_those_metals": "In–In at 2.90 Å, against 5.36 in the perfect film"}, "from_the_chosen_site_Å": 0.34, "film's_change": {"furthest_move": "In by 2.22 Å", "move_over_0.5_Å": "2 In, 1 Zn and 3 O", "bonds_broken": "2 In–O and 1 Zn–O", "bonds_made": "2 In–O and 3 Zn–O"}, "atoms_within_3.5_Å_xyz": "H 0.00 0.00 0.00; Ga 0.47 1.46 -0.57; Ga 1.26 -1.35 0.04; O 1.50 -1.32 -1.78; Zn -1.89 -1.29 -1.48; O 2.48 -0.54 1.21; O 0.28 1.51 -2.39; O 0.46 -2.66 0.96; O -0.47 2.93 0.02; O 2.11 2.14 -0.20; Zn -0.95 2.33 1.79; O -2.53 1.23 1.40; Zn 0.38 -0.26 -3.16; O 0.78 1.90 2.62; Ga 2.23 0.75 2.58", "H's_wavenumbers_cm⁻¹": [1584, 992, 668], "trapped_electrons'_Kohn–Sham_level_eV": {"r²SCAN": -0.63, "HSE06": -1.27, "DD-PBE0": -2.35, "HISS": -1.8, "HSE06, relaxed": -1.29}, "formation_energy_eV": {"r²SCAN": 5.07, "HSE06": 4.74, "DD-PBE0": 4.35, "HISS": 4.87, "HSE06, relaxed": 4.73}, "of_which_the_images'_correction_in_r²SCAN_eV": 0.06, "to_add_for_a_free_energy_eV": {"note": "Those two gases can't be in equilibrium together. In H₂, water sets a far lower potential for O, which wasn't calculated."}}], "level_(+1/−1)_from_the_conduction_edge_eV": {"r²SCAN": 0.76, "HSE06": 0.56, "DD-PBE0": 0.09, "HISS": 0.34, "HSE06, relaxed": 0.54}, "that_level_with_the_lower_forms_one_hop_away_eV": {"r²SCAN": 1.08, "HSE06": 0.91, "DD-PBE0": 0.42, "HISS": 0.66, "HSE06, relaxed": 0.89}, "stable_charge_at_the_conduction_edge,_before_any_hop": {"r²SCAN": "+1", "HSE06": "+1", "DD-PBE0": "+1", "HISS": "+1", "HSE06, relaxed": "+1"}, "those_methods_agree_on_it": true, "notes": ["At charge 0, in r²SCAN, the highest filled level lies over the conduction edge or within 0.6 eV of it, so in a larger cell the band may take its electrons.", "At charge 0, the program warns of unconfirmed_state in HSE06, DD-PBE0 and HISS.", "At charge −1, a start in which the vacancy or its H went to another place or bonding lay 0.5 eV lower in the search."], "note_on_the_runs": "A run of rough relaxations has up to four, with the time of all and the steps of the longest.", "run_times": ["rough r²SCAN relaxations of a search, in our DFT code, 14 runs (168 atoms): 62 to 349 s each on 8 vCPUs (AMD EPYC).", "relaxations with a learned potential, and not DFT, 2 runs (168 atoms): 5 to 7 s each on one shared H100.", "rough r²SCAN relaxations of a search, in our DFT code, 32 runs (168 atoms): 186 to 1,708 s each on 4 vCPUs (AMD EPYC, Intel Xeon).", "r²SCAN relaxation and single point, in our DFT code, 4 runs (168 atoms): 242 to 747 s each on 8 vCPUs (AMD EPYC, Intel Xeon).", "single points in HSE06, DD-PBE0, HISS, with the search for lower states, in our DFT code, 2 runs (168 atoms): 46 to 62 s each on one H200.", "HSE06 relaxation and single point, in our DFT code, 2 runs (168 atoms): 21 to 27 s each on one H200.", "r²SCAN force constants by finite differences, in our DFT code, 3 runs (168 atoms): 168 to 280 s each on 8 vCPUs (AMD EPYC).", "single points in HSE06, DD-PBE0, HISS, with the search for lower states, in our DFT code, 2 runs (168 atoms): 47 to 213 s each on one H100.", "HSE06 relaxation and single point, in our DFT code, 2 runs (168 atoms): 34 to 81 s each on one H100.", "the molecule O₂ in each method, in our DFT code (2 atoms): 46 s on one H200.", "the molecule H₂ in each method, in our DFT code (2 atoms): 47 s on one H200.", "single points in r²SCAN, HSE06, DD-PBE0, HISS, with the search for lower states, in our DFT code (168 atoms): 127 s on one H200.", "single points in HSE06, with the search for lower states, in our DFT code (168 atoms): 38 s on one H200."]}